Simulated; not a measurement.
{"formula": "Cs2Zr7CI18", "space_group": "R-3", "property": "relaxed structure and formation energy", "method": {"name": "r²SCAN+rVV10", "program": "our DFT code"}, "notes": ["A learned potential took the relaxation's first steps, and DFT finished it. No distortion of lower symmetry was looked for, except any that an order of spins or orbitals brings, so the crystal may be unstable against one.", "The values with spin–orbit coupling rest on a further run, with no atom moved. All the others leave it out. In our tests on six compounds, our DFT code and VASP differed by 0.01 eV per atom on average in the coupling's effect on the formation energy.", "The hull is built from a list of measured and predicted phases of these elements, in the same method. Most of those were relaxed by a learned potential and then loosely by DFT, which in a few left the potential's cell as it was.", "In our tests the cohesive energies of 22 transition metals missed by 0.4 eV per atom on average, and a compound carries its elements' errors in proportion.", "A label such as Zr1 counts that element's sites, in the structure's order.", "Our list of phases has no other structure of this formula, so none was compared."], "caution": "Some of these results are doubtful; see the notes after them.", "structure": {"cell": {"a": 10.76, "c": 29.416}, "sites": [["Cs", "6c", 0, 0, 0.2766], ["Zr", "3a", 0, 0, 0], ["Zr", "18f", 0.0423, 0.1908, 0.5444], ["C", "3b", 0, 0, 0.5], ["I", "18f", 0.0373, 0.235, 0.9438], ["I", "18f", 0.045, 0.2431, 0.1671], ["I", "18f", 0.0522, 0.2374, 0.3882]], "relaxed_in": "r²SCAN+rVV10", "before_relaxation": {"source": "a calculated one from the Materials Project", "space_group": "R-3", "cell": {"a": 10.971, "c": 29.772}, "sites": [["Cs", "6c", 0, 0, 0.2754], ["Zr", "3a", 0, 0, 0], ["Zr", "18f", 0.0436, 0.1878, 0.5439], ["C", "3b", 0, 0, 0.5], ["I", "18f", 0.0317, 0.2298, 0.9445], ["I", "18f", 0.0458, 0.2513, 0.1668], ["I", "18f", 0.0546, 0.2342, 0.3892]]}}, "values": {"formation_energy_eV_per_atom": -1.249, "energy_above_hull_meV_per_atom": 0, "cohesive_energy_eV_per_atom": 4.01, "band_gap_eV": 0.1, "gap_is_direct": false, "least_direct_gap_eV": 0.2, "density_g_per_cm3": 5.41, "volume_Å3_per_atom": 35.11, "magnetic_order": "none", "formation_energy_with_spin_orbit_eV_per_atom": -1.234, "band_gap_with_spin_orbit_eV": 0.1, "least_direct_gap_with_spin_orbit_eV": 0.18, "dimensions_of_bonding": 3, "is_polar": false, "nearest_neighbours_Å": {"Zr–C": 2.28, "Zr–I": 2.88, "Cs–I": 4.02}, "neighbours": {"Cs": "12 I (6 at 4.02, 3 at 4.06 and 3 at 4.11 Å) [CsI₁₂ anticuboctahedron]", "Zr1": "6 I at 2.88 Å [ZrI₆ octahedron]", "Zr2": "1 C at 2.28 Å, 5 I (2 at 2.90, 2 at 2.91 and 1 at 3.36 Å) and 4 Zr (2 at 3.21 and 2 at 3.23 Å) [ZrCI₅ octahedron, uneven bonds, angles 78 to 102°]", "C": "6 Zr at 2.28 Å", "I1": "2 Zr at 2.88 and 3.36 Å (134° apart) and 1 Cs at 4.11 Å", "I2": "2 Zr at 2.90 Å (67° apart) and 1 Cs at 4.02 Å", "I3": "2 Zr at 2.91 Å (67° apart) and 2 Cs at 4.02 and 4.06 Å"}, "lowest_mixture_of_other_formulas": [{"formula": "CsZr6CI14", "space_group": "Cmce", "share_of_atoms": 0.786, "formation_energy_eV_per_atom": -1.212, "structure_is_from": "the Materials Project"}, {"formula": "Cs2ZrI6", "space_group": "Fm-3m", "share_of_atoms": 0.161, "formation_energy_eV_per_atom": -1.472, "structure_is_from": "the Materials Project"}, {"formula": "ZrI2", "space_group": "Pmn2_1", "share_of_atoms": 0.054, "formation_energy_eV_per_atom": -1.048, "structure_is_from": "the Materials Project"}], "energy_above_that_mixture_meV_per_atom": -4}, "notes_on_the_results": {"notes": ["With a gap as narrow as this crystal's, r²SCAN+rVV10 can put the wrong valley lowest, as it does in Ge.", "Through its 6 I, Zr1 shares corners with 6 Zr (Zr–I–Zr 134°). Through its 1 C and 5 I, Zr2 shares edges with 4 Zr, and corners with 2 Zr (Zr–C/I–Zr 134 to 180°). That count leaves out Cs.", "The formation energy is relative to bcc Cs, ω-Zr (lower in r²SCAN+rVV10 than its usual form), graphite and solid I₂.", "The relaxed crystal is itself among the listed phases, one from the Materials Project, and the Materials Project or the COD lists a sample in its space group.", "No lower state came from starting with parallel or opposed spins.", "The band gap is indirect, from the zone-boundary point k = (0, 0, 1.5) to the zone-boundary point k = (0.5, 0, 0.5). The least direct gap lies at the zone-boundary point k = (0, 0, 1.5). Here k is in the reciprocal axes of the conventional cell.", "Spin–orbit coupling changes the gap by at most a third, and on average narrows the direct gaps by under a third of the least one, so the bands are taken not to be inverted by it. Its band edges weren't searched for again with spin–orbit coupling, so its gap with that may be too wide.", "In r²SCAN+rVV10, a gap as narrow as this crystal's is often half the real one, or less."], "on_the_method": {"known_error": "On compounds with a large volume per atom in our tests, it missed measured formation enthalpies by 0.06 eV per atom and volumes by 1.7% on average. Its competing phases and elements may have used any of our builds. Put on one zero, their energies agreed within 0.13 meV per atom in nine of ten, but about one magnetic run in fifty ended in another state."}}, "run_times": {"relaxation_and_ground_state": ["The learned potential PET-MAD, first guess at the structure, which DFT may not use (28 atoms): 16 s on 4 vCPUs (AMD EPYC).", "Our DFT code, r²SCAN+rVV10 single point, 11 runs: from 8 s (28 atoms, 16 k-points, light settings) to 1.8 min (56 atoms, 16 k-points, spin-polarised, light settings) on 16 vCPUs (AMD EPYC), summing to 5.7 min.", "Our DFT code, r²SCAN+rVV10 relaxation, 2 runs (28 atoms): 19 s (50 k-points, 2 steps) and 33 s (25 k-points, 7 steps) on 16 vCPUs (AMD EPYC).", "Our DFT code, r²SCAN+rVV10 single point with band energies, 3 runs (28 atoms, 3×3×3 k-mesh): from 16 s (bands at 7 k-points) to 42 s (bands at 44 k-points) on 16 vCPUs (AMD EPYC), summing to 95 s.", "Our DFT code, r²SCAN+rVV10+SOC single point with band energies (28 atoms, 16 k-points, bands at 9 k-points): 39 s on 16 vCPUs (AMD EPYC).", "Together these used 2.4 vCPU-hours."]}}